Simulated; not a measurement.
{"formula": "CuPN2", "space_group": "I-42d", "property": "band gap", "method": {"name": "HSE06, without phonons or spin–orbit coupling, but for the values that name the coupling", "program": "dft", "known_error": "In our tests on 80 compounds of Cu or Ag, HSE06 missed the measured gap by 0.35 eV on average, and was usually too narrow."}, "notes": ["HSE06's band edges were sought on its k-mesh, at points where the ground state's bands lie at or near their edges, and where its own levels pointed to a narrower gap. So a place that symmetry doesn't fix is usually taken from those bands, and is only rough.", "Coordinates of k are in the reciprocal axes of the conventional cell."], "structure": {"cell": {"a": 4.461, "c": 7.692}, "sites": [["Cu", "4a", 0, 0, 0], ["P", "4b", 0, 0, 0.5], ["N", "8d", 0.3341, 0.25, 0.125]], "relaxed_in": "r²SCAN", "starting_structure": "a calculated one from the Materials Project"}, "values": {"band_gap_eV": 3.29, "gap_type": "indirect", "valence_top_at": "near k = (0.67, 0, 0)", "conduction_bottom_at": "Γ", "least_direct_gap_eV": 3.66, "least_direct_gap_at": "Γ", "band_gap_with_spin_orbit_eV": 3.28}, "ground_state": {"method": "r²SCAN", "program": "dft", "energy_above_hull_meV_per_atom": 16, "band_gap_eV": 2.13, "magnetic_order": "none"}, "notes_on_the_results": {"notes": ["The gap with spin–orbit coupling is HSE06's, less the 0.01 eV that the coupling takes from the gap in r²SCAN on this structure."]}, "run_times": {"this_property": ["HSE06 single point with band energies (8 atoms, 5×5×5 k-mesh, bands at 2 k-points): 40 s on 16 vCPUs (Intel Xeon).", "r²SCAN+SOC single point with band energies (8 atoms, 5×5×5 k-mesh, with a search for the band edges): 32 s on 16 vCPUs (Intel Xeon).", "Together these used 19 vCPU-minutes.", "Of these, the runs added for a study of the band edges with spin–orbit coupling used 8.5 vCPU-minutes."]}}